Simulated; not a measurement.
{"material": "amorphous Si₆₀Al₄₀ oxynitride with 31% N", "family": "silicate glasses and oxynitrides", "design": {"base": "Si", "second": "Al", "second_percent": 40, "third": null, "third_percent": 0, "fourth": null, "fourth_percent": 0, "nitrogen": 31}, "nominal_atomic_percent": {"Al": 15.63, "N": 18.88, "O": 42.03, "Si": 23.45}, "method": "One cell of this glass, which learned potentials quenched from the melt and DFT then relaxed. One cell's values scatter about the glass's. Springs kept the hot anions from pairing. So fast a quench leaves more disorder than a real glass has, and the composition may really crystallise or unmix. VASP then calculated the cells in r²SCAN+rVV10 at one k-point, without spin. A learned potential proposes how the ions follow a strain or a field, and directions in which it slides are pinned. That can leave one cell's modulus a fifth too high. The moduli are Voigt's averages, an upper bound. Neighbours are counted within 1.32 times the cation's usual distance to its three nearest anions, and their means are over the cations. The mean bond length averages each kind of bond's median. The formation energy is from the elements' crystals and molecules, with no correction. The electrons' responses are plain r²SCAN's. The spectrum is of independent electrons on a finer mesh, with the empty bands raised by HSE06's shift. Tauc's line is fitted where α is 30,000 to 200,000 per cm, and no gap is given where it ends well below the cells' lowest transitions. The index is at 633 nm, from ε∞ in a finite field, with that spectrum's dispersion.", "check_against_measurements": {"summary": "Against measurements on dense films and bulk glasses of oxides and oxynitrides, this method's mean error, and its root-mean-square error in a change, were: density 1% low and 5% (45 cases); Young's modulus 18% low and 21% (29 cases); index 1% high and 3% (34 cases); dielectric constant κ 3% low and 37% (76 cases); Tauc gap 13% low and 23% (31 cases, and 1 with no value). Over amorphous materials of all sorts, they were 1% high and 2% for 50 bond lengths, and 1% high and 13% for 53 coordination numbers. No formation energy or thermal conductivity was compared.", "properties": {"density": {"bar": "met", "least_change_taken_as_resolved": "12%"}, "Young's modulus": {"bar": "missed, with an error in a change of 21% (23% among films), against a bar of 11% and 64% for predicting no change", "least_change_taken_as_resolved": "26%"}, "refractive index": {"bar": "missed, with an error in a change of 4.1% among films, against a bar of 3.5% and 19% for predicting no change", "least_change_taken_as_resolved": "7%"}, "dielectric constant κ": {"bar": "missed, with an error in a change of 37% (45% among films), against a bar of 15% and 90% for predicting no change", "least_change_taken_as_resolved": "57%"}, "Tauc gap": {"bar": "missed, with an error in a change of 23%, against a bar of 9% and 39% for predicting no change", "least_change_taken_as_resolved": "26%"}, "mean bond length": {"bar": "missed, with an error in a change of 2.7% among films, against a bar of 2% and 22% for predicting no change", "least_change_taken_as_resolved": "4%"}, "mean coordination number": {"bar": "missed, with an error in a change of 13% (15% among films), against a bar of 10% and 69% for predicting no change", "least_change_taken_as_resolved": "17%"}}}, "atoms_in_the_cell": {"Al": 15, "N": 19, "O": 42, "Si": 24}, "density_g_per_cm3": 2.823, "youngs_modulus_gpa": 148.267, "mean_coordination": 4.128, "mean_bond_length_angstrom": 1.735, "formation_energy_ev_per_atom": -2.371, "static_dielectric_constant": 6.57, "refractive_index": 1.723, "tauc_gap_ev": 5.204, "bulk_modulus_gpa": 107.939, "shear_modulus_gpa": 58.324, "electronic_dielectric_constant": 2.915, "hse06_gap_between_levels_at_gamma_ev": 4.186, "failures": [], "structure_from_the_learned_potential": {"cubic_cell_side_angstrom": 10.599, "positions_angstrom": {"Al": [[8.523, 0.103, 0.96], [10.021, 2.638, 2.108], [4.909, 10.417, 1.85], [8.083, 0.958, 5.753], [8.003, 6.306, 7.677], [0.62, 4.506, 0.117], [6.771, 1.849, 2.714], [2.11, 1.164, 3.362], [5.83, 2.449, 5.375], [5.261, 4.624, 4.123], [2.496, 9.002, 3.156], [7.977, 10.57, 8.83], [8.367, 9.055, 6.405], [5.58, 7.889, 7.79], [3.785, 7.595, 5.766]], "N": [[5.726, 7.77, 9.598], [6.842, 10.014, 5.582], [5.159, 4.05, 5.81], [3.457, 4.995, 2.866], [4.079, 9.499, 0.515], [4.489, 9.137, 6.903], [2.22, 7.955, 6.739], [9.868, 9.942, 1.904], [1.372, 0.205, 0.222], [3.517, 7.72, 3.936], [4.723, 1.146, 6.046], [8.401, 6.945, 9.442], [0.268, 4.299, 2.439], [4.944, 6.564, 6.738], [5.384, 2.997, 3.193], [8.939, 10.469, 4.419], [2.569, 2.695, 2.474], [10.411, 6.116, 0.696], [5.8, 6.135, 3.326]], "O": [[4.349, 7.067, 1.344], [9.708, 8.189, 5.82], [2.333, 4.606, 10.404], [7.116, 2.241, 6.764], [7.596, 8.109, 3.704], [2.234, 5.446, 7.838], [0.203, 1.522, 3.211], [10.266, 6.632, 3.743], [9.268, 0.711, 10.02], [10.366, 8.65, 10.328], [2.686, 9.495, 9.005], [0.56, 1.847, 8.653], [0.563, 6.03, 6.096], [0.074, 2.641, 0.461], [0.065, 3.194, 6.546], [3.278, 6.954, 9.649], [7.134, 7.587, 1.284], [7.312, 7.936, 7.29], [1.707, 4.271, 4.725], [6.551, 10.424, 2.78], [8.366, 1.8, 1.833], [2.106, 1.797, 5.061], [8.654, 5.852, 6.102], [1.644, 8.521, 1.716], [6.85, 4.746, 7.844], [2.316, 0.16, 6.91], [0.294, 7.02, 8.56], [1.223, 10.08, 3.867], [6.26, 2.534, 9.321], [2.67, 2.864, 7.035], [8.343, 5.664, 2.53], [4.445, 4.632, 8.628], [8.821, 10.581, 7.261], [6.342, 10.577, 8.138], [7.647, 9.583, 10.363], [3.487, 10.592, 2.947], [0.004, 4.432, 9.048], [8.742, 2.896, 8.464], [5.744, 1.229, 1.031], [3.806, 1.302, 9.852], [4.619, 3.467, 0.628], [7.31, 1.958, 4.433]], "Si": [[10.033, 7.1, 9.938], [1.313, 6.683, 7.354], [3.011, 10.489, 10.226], [4.21, 6.597, 2.859], [9.879, 6.659, 5.362], [9.985, 5.809, 2.337], [7.244, 7.88, 10.294], [7.436, 9.688, 4.009], [0.561, 9.379, 0.918], [10.325, 3.167, 8.156], [10.282, 10.527, 3.431], [3.091, 5.375, 9.216], [1.551, 3.218, 5.896], [0.246, 1.293, 10.119], [5.574, 10.418, 6.684], [7.202, 3.131, 8.125], [4.31, 7.856, 10.547], [2.84, 9.32, 7.427], [1.889, 4.147, 3.108], [5.087, 2.159, 10.404], [5.162, 5.003, 7.184], [7.202, 6.826, 2.721], [3.121, 1.426, 6.369], [4.069, 3.449, 2.169]]}}, "structure_relaxed_by_dft": {"cubic_cell_side_angstrom": 10.586, "positions_angstrom": {"Al": [[8.505, 0.103, 0.963], [9.999, 2.641, 2.112], [4.911, 10.4, 1.857], [8.082, 0.964, 5.748], [7.992, 6.296, 7.666], [0.62, 4.494, 0.122], [6.767, 1.853, 2.702], [2.104, 1.157, 3.359], [5.829, 2.448, 5.337], [5.244, 4.625, 4.12], [2.499, 8.997, 3.151], [7.963, 10.568, 8.821], [8.363, 9.05, 6.398], [5.576, 7.879, 7.771], [3.781, 7.592, 5.762]], "N": [[5.709, 7.758, 9.581], [6.834, 10.004, 5.582], [5.143, 4.036, 5.798], [3.462, 4.988, 2.869], [4.079, 9.493, 0.515], [4.48, 9.127, 6.887], [2.209, 7.947, 6.727], [9.851, 9.928, 1.908], [1.368, 0.206, 0.221], [3.516, 7.714, 3.934], [4.714, 1.147, 6.021], [8.385, 6.927, 9.431], [0.274, 4.295, 2.442], [4.935, 6.556, 6.724], [5.389, 3.002, 3.194], [8.934, 10.436, 4.434], [2.573, 2.687, 2.476], [10.404, 6.105, 0.695], [5.792, 6.129, 3.321]], "O": [[4.345, 7.059, 1.341], [9.707, 8.172, 5.834], [2.329, 4.58, 10.387], [7.101, 2.238, 6.746], [7.591, 8.096, 3.7], [2.237, 5.436, 7.817], [0.201, 1.523, 3.212], [10.25, 6.629, 3.738], [9.254, 0.712, 10.009], [10.346, 8.638, 10.314], [2.691, 9.468, 9.001], [0.56, 1.848, 8.638], [0.561, 6.008, 6.085], [0.076, 2.645, 0.466], [0.053, 3.191, 6.53], [3.262, 6.938, 9.641], [7.121, 7.584, 1.285], [7.306, 7.926, 7.278], [1.718, 4.268, 4.722], [6.549, 10.408, 2.774], [8.359, 1.799, 1.824], [2.091, 1.795, 5.057], [8.634, 5.835, 6.085], [1.639, 8.51, 1.718], [6.843, 4.742, 7.829], [2.314, 0.165, 6.915], [0.293, 7.007, 8.546], [1.227, 10.07, 3.862], [6.256, 2.525, 9.307], [2.661, 2.864, 7.035], [8.332, 5.65, 2.526], [4.445, 4.621, 8.62], [8.807, 10.579, 7.258], [6.328, 10.571, 8.136], [7.637, 9.572, 10.346], [3.493, 10.584, 2.953], [0.002, 4.434, 9.037], [8.729, 2.892, 8.453], [5.735, 1.234, 1.038], [3.798, 1.303, 9.831], [4.621, 3.468, 0.625], [7.308, 1.945, 4.416]], "Si": [[10.016, 7.085, 9.923], [1.309, 6.674, 7.34], [3.004, 10.475, 10.216], [4.205, 6.595, 2.856], [9.865, 6.647, 5.356], [9.975, 5.803, 2.329], [7.23, 7.868, 10.277], [7.429, 9.675, 4.013], [0.552, 9.367, 0.92], [10.309, 3.17, 8.143], [10.266, 10.512, 3.438], [3.085, 5.358, 9.202], [1.544, 3.216, 5.889], [0.245, 1.296, 10.105], [5.566, 10.413, 6.677], [7.19, 3.127, 8.106], [4.297, 7.852, 10.531], [2.834, 9.306, 7.42], [1.893, 4.143, 3.103], [5.081, 2.158, 10.387], [5.148, 4.994, 7.165], [7.193, 6.815, 2.718], [3.117, 1.426, 6.361], [4.071, 3.439, 2.168]]}}, "run_times": ["melt and quench on the learned potential PET-MAD-S 1.6 (with VASP's single points, to correct its pressure), 6 runs (97 to 102 atoms): 4,289 to 6,555 s each on 4 vCPUs (AMD EPYC).", "r²SCAN+rVV10 relaxation in VASP, 6 runs (97 to 102 atoms): 188 to 352 s each on 16 vCPUs (AMD EPYC).", "r²SCAN response to a field in VASP, 4 runs (97 to 100 atoms): 546 to 1,167 s each on 16 vCPUs (AMD EPYC, Intel Xeon).", "r²SCAN+rVV10 force constants in VASP, 4 runs (97 to 100 atoms): 307 to 360 s each on 16 vCPUs (AMD EPYC, Intel Xeon).", "r²SCAN+rVV10 elastic constants in VASP, 6 runs (97 to 102 atoms): 430 to 936 s each on 16 vCPUs (AMD EPYC, Intel Xeon).", "HSE06 levels in VASP, 4 runs (97 to 100 atoms): 88 to 145 s each on 16 vCPUs (AMD EPYC).", "r²SCAN optical spectrum in VASP, 4 runs (97 to 100 atoms): 274 to 491 s each on 16 vCPUs (AMD EPYC, Intel Xeon)."]}